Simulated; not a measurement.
{"material": "GaN/In₀.₁₈₇₅Al₀.₈₁₂₅N on GaN(10−10)", "family": "junctions of wurtzite nitrides and oxides", "design": {"substrate": "GaN", "face": "10-10", "first": "GaN", "second": "In0.1875Al0.8125N"}, "junction": "GaN/In₀.₁₈₇₅Al₀.₈₁₂₅N on GaN(10−10)", "substrate": "GaN", "face": "10-10", "method": "VASP 6.6.1, with our DFT code for larger cells. Each layer is strained to the substrate's lattice and relaxed in r²SCAN+rVV10. Its band edges are HSE06's, plus the shift that spin–orbit coupling gives the valence edge in r²SCAN. A superlattice of the two, relaxed in r²SCAN, lines them up. An alloy's conduction edge is the centre of its lowest unfolded valley. For the second layer, our DFT code then relaxed the small cell and several random ones of 256 atoms in r²SCAN+rVV10, under the same strain, and calculated their levels in HSE06. The random cells' mean edges take the place of the small cell's. They are lined up with that cell by the mean potential at their atoms. The two programs' energies are matched at the small cell's highest filled and lowest empty levels, and our DFT code's unfolded weights are scaled to match VASP's in the small cell. The superlattice, the spin–orbit shift and the structures that are shown are the small cell's.", "check_against_measurements": {"summary": "Against ten measured wurtzite junctions, all with GaN or ZnO as one side, changes in the barrier for holes were worse than predicting none. That comes from ScAlN on GaN, which missed a second-hand value (Jin et al., 2020, as quoted by Lonergan et al., 2026) by 0.79 eV. Our DFT code gives the same barrier within 0.01, and the cause is unchecked. Scandium was left out of these rules after that was seen. The other nine missed by 0.07 on average, where their measured barriers average only 0.11 and none is over 0.25, so they miss the bar too. Of four barriers for electrons, two came out at about half the measured value, and one at over twice it. Larger barriers are unchecked, and the gaps weren't scored.", "properties": {"barrier for electrons": {"bar": "missed, with only four measured junctions against the six needed, which were 0.18 eV off on barriers that average 0.33", "least_change_taken_as_resolved": "0.35 eV"}, "barrier for holes": {"bar": "missed, with an error in a change of 0.25 eV, or 0.09 without one junction with scandium, where predicting no change has 0.17 and the bar is half of that", "least_change_taken_as_resolved": "0.35 eV"}}, "failed": {"barrier for holes, counting one junction with scandium, which was then left out of the family": "an error in a change of 0.25 eV, against a bar of 0.09 and 0.17 for predicting no change"}}, "limits": "The atoms are at rest and the interfaces abrupt. Each layer is taken as coherent and uniform, whether or not it could be grown so. This method's gaps are mostly too small, by up to about 0.3 eV in cubic III–V compounds, 0.5 in cubic II–VI ones and 0.9 in ZnO, so it can close a narrow gap that is really open. In the second layer, the small cell lines indium up in a chain, which tends to lift and split its top valence levels. That is why the edges are from larger cells. The splitting and the structures that are shown, the superlattice's too, have the chain, and aren't the random alloy's. The random cells' standard errors are only from the scatter between them, and their edges aren't known to have converged with their size. In the second layer, the highest level of some random cells is a tail state with little of Γ's weight, and their band itself lies lower. The check against measurements was made without the larger cells, so it doesn't test that step.", "definition": "A barrier is the step in energy that a carrier meets in passing from the first layer into the second, as the mean of the superlattice's two interfaces. For electrons it is the second layer's conduction edge less the first's, and for holes the first layer's valence edge less the second's.", "barriers_eV": {"HSE06": {"electrons": 0.203, "holes": 0.372}, "HSE06 with spin–orbit coupling": {"electrons": 0.203, "holes": 0.378}}, "alignment_as_calculated": "of type I, with both carriers in the first layer, though its smaller barrier is near enough to zero for the method's error to change the type", "first_layer": {"material": "GaN", "cell": "four atoms", "unstrained_a_by_Vegards_law_A": 3.182, "mean_strain_in_plane_percent": 0.0, "strain_along_growth_axis_percent": -0.0, "mean_tensile_stress_in_plane_GPa": 0.0, "mean_bond_lengths_A": {"Ga–N": 1.947}, "band_gap_eV": {"HSE06": 3.224, "HSE06 with spin–orbit coupling": 3.222}, "HSE06_valleys_above_conduction_edge_eV": {"Γ": [-0.0], "U": [2.18, 2.18, 2.18], "K": [3.11], "M": [3.15, 3.15, 3.15]}, "r2SCAN_splitting_of_top_two_valence_bands_eV": 0.004, "structure_before_relaxing": {"cell_A": [[5.181, 0.0, 0.0], [0.0, 3.182, 0.0], [0.0, -1.591, 2.756]], "symbols": ["Ga", "N", "Ga", "N"], "positions_A": [[1.295, 0.0, 1.837], [3.238, 0.0, 1.837], [3.886, 1.591, 0.919], [0.648, 1.591, 0.919]]}, "structure_after_relaxing": {"cell_A": [[5.181, 0.0, 0.0], [0.0, 3.182, 0.0], [0.0, -1.591, 2.756]], "symbols": ["Ga", "N", "Ga", "N"], "positions_A": [[1.291, 0.0, 1.837], [3.243, 0.0, 1.837], [3.881, 1.591, 0.919], [0.652, 1.591, 0.919]]}}, "second_layer": {"material": "In0.1875Al0.8125N", "cell": "one special quasirandom structure of 32 atoms, and 12 random cells of 256 for its edges", "unstrained_a_by_Vegards_law_A": 3.184, "mean_strain_in_plane_percent": 0.66, "strain_along_growth_axis_percent": -0.38, "mean_tensile_stress_in_plane_GPa": 2.2, "mean_bond_lengths_A": {"Al–N": 1.912, "In–N": 2.106}, "band_gap_eV": {"HSE06": 3.8, "HSE06 with spin–orbit coupling": 3.803}, "standard_errors_of_the_random_cells_mean_eV": {"valence_edge": 0.019, "conduction_edge": 0.006, "gap": 0.023}, "small_cells_HSE06_valleys_above_its_own_conduction_edge_eV": {"Γ": [0.0], "U": [1.66, 1.72, 1.66], "K": [2.1], "M": [2.5, 2.56, 2.5]}, "small_cells_r2SCAN_splitting_of_top_two_valence_bands_by_strain_and_its_low_symmetry_eV": 0.304, "small_cells_own_highest_level_above_the_valence_edge_eV": 0.227, "structure_before_relaxing": {"cell_A": [[10.362, 0.0, 0.0], [0.0, 6.364, 0.0], [0.0, -3.182, 5.493]], "symbols": ["In", "N", "Al", "N", "Al", "N", "Al", "N", "In", "N", "Al", "N", "Al", "N", "In", "N", "Al", "N", "Al", "N", "Al", "N", "Al", "N", "Al", "N", "Al", "N", "Al", "N", "Al", "N"], "positions_A": [[1.295, 0.0, 1.831], [3.238, 0.0, 1.831], [3.886, 1.591, 0.916], [0.648, 1.591, 0.916], [1.295, -1.591, 4.578], [3.238, -1.591, 4.578], [3.886, 0.0, 3.662], [0.648, 0.0, 3.662], [1.295, 3.182, 1.831], [3.238, 3.182, 1.831], [3.886, 4.773, 0.916], [0.648, 4.773, 0.916], [1.295, 1.591, 4.578], [3.238, 1.591, 4.578], [3.886, 3.182, 3.662], [0.648, 3.182, 3.662], [6.476, 0.0, 1.831], [8.419, 0.0, 1.831], [9.067, 1.591, 0.916], [5.829, 1.591, 0.916], [6.476, -1.591, 4.578], [8.419, -1.591, 4.578], [9.067, 0.0, 3.662], [5.829, 0.0, 3.662], [6.476, 3.182, 1.831], [8.419, 3.182, 1.831], [9.067, 4.773, 0.916], [5.829, 4.773, 0.916], [6.476, 1.591, 4.578], [8.419, 1.591, 4.578], [9.067, 3.182, 3.662], [5.829, 3.182, 3.662]]}, "structure_after_relaxing": {"cell_A": [[10.362, 0.0, 0.0], [0.0, 6.364, 0.0], [0.0, -3.182, 5.494]], "symbols": ["In", "N", "Al", "N", "Al", "N", "Al", "N", "In", "N", "Al", "N", "Al", "N", "In", "N", "Al", "N", "Al", "N", "Al", "N", "Al", "N", "Al", "N", "Al", "N", "Al", "N", "Al", "N"], "positions_A": [[1.328, -0.0, 1.825], [3.49, -0.0, 1.828], [3.978, 1.603, 0.889], [0.466, 1.575, 0.777], [1.21, -1.573, 4.594], [3.155, -1.462, 4.664], [3.906, 0.0, 3.705], [0.558, 0.0, 3.787], [1.275, 3.182, 1.809], [3.412, 3.182, 1.688], [3.978, 4.761, 0.889], [0.467, 4.789, 0.777], [1.21, 1.573, 4.594], [3.155, 1.462, 4.664], [3.928, 3.182, 3.711], [0.587, 3.182, 3.804], [6.457, 0.0, 1.836], [8.383, -0.0, 1.844], [8.971, 1.584, 0.902], [5.898, 1.594, 0.894], [6.527, -1.576, 4.572], [8.409, -1.579, 4.567], [9.015, 0.0, 3.674], [5.844, 0.0, 3.684], [6.52, 3.182, 1.812], [8.43, 3.182, 1.83], [8.971, 4.78, 0.902], [5.898, 4.77, 0.894], [6.527, 1.576, 4.572], [8.409, 1.579, 4.567], [9.007, 3.182, 3.682], [6.061, 3.182, 3.664]]}}, "superlattice_before_relaxing": {"cell_A": [[10.362, 0.0, 0.0], [0.0, 6.364, 0.0], [0.0, 0.0, 22.01]], "symbols": ["Ga", "N", "Ga", "N", "Ga", "N", "Ga", "N", "Ga", "N", "Ga", "N", "Ga", "N", "Ga", "N", "Ga", "N", "Ga", "N", "Ga", "N", "Ga", "N", "Ga", "N", "Ga", "N", "Ga", "N", "Ga", "N", "Ga", "N", "Ga", "N", "Ga", "N", "Ga", "N", "Ga", "N", "Ga", "N", "Ga", "N", "Ga", "N", "Ga", "N", "Ga", "N", "Ga", "N", "Ga", "N", "Ga", "N", "Ga", "N", "Ga", "N", "Ga", "N", "In", "N", "Al", "N", "Al", "N", "Al", "N", "In", "N", "Al", "N", "Al", "N", "In", "N", "Al", "N", "Al", "N", "Al", "N", "Al", "N", "Al", "N", "Al", "N", "Al", "N", "Al", "N", "In", "N", "Al", "N", "Al", "N", "Al", "N", "In", "N", "Al", "N", "Al", "N", "In", "N", "Al", "N", "Al", "N", "Al", "N", "Al", "N", "Al", "N", "Al", "N", "Al", "N", "Al", "N"], "positions_A": [[1.291, 0.0, 1.837], [3.243, -0.0, 1.837], [3.881, 1.591, 0.919], [0.652, 1.591, 0.919], [1.291, 4.773, 4.593], [3.243, 4.773, 4.593], [3.881, 6.364, 3.674], [0.652, 0.0, 3.674], [1.291, 3.182, 7.348], [3.243, 3.182, 7.348], [3.881, 4.773, 6.43], [0.652, 4.773, 6.43], [1.291, 1.591, 10.104], [3.243, 1.591, 10.104], [3.881, 3.182, 9.185], [0.652, 3.182, 9.186], [1.291, 3.182, 1.837], [3.243, 3.182, 1.837], [3.881, 4.773, 0.919], [0.652, 4.773, 0.919], [1.291, 1.591, 4.593], [3.243, 1.591, 4.593], [3.881, 3.182, 3.674], [0.652, 3.182, 3.674], [1.291, 0.0, 7.348], [3.243, -0.0, 7.348], [3.881, 1.591, 6.43], [0.652, 1.591, 6.43], [1.291, 4.773, 10.104], [3.243, 4.773, 10.104], [3.881, 6.364, 9.185], [0.652, -0.0, 9.186], [6.472, 0.0, 1.837], [8.424, -0.0, 1.837], [9.062, 1.591, 0.919], [5.833, 1.591, 0.919], [6.472, 4.773, 4.593], [8.424, 4.773, 4.593], [9.062, 6.364, 3.674], [5.833, 0.0, 3.674], [6.472, 3.182, 7.348], [8.424, 3.182, 7.348], [9.062, 4.773, 6.43], [5.833, 4.773, 6.43], [6.472, 1.591, 10.104], [8.424, 1.591, 10.104], [9.062, 3.182, 9.185], [5.833, 3.182, 9.186], [6.472, 3.182, 1.837], [8.424, 3.182, 1.837], [9.062, 4.773, 0.919], [5.833, 4.773, 0.919], [6.472, 1.591, 4.593], [8.424, 1.591, 4.593], [9.062, 3.182, 3.674], [5.833, 3.182, 3.674], [6.472, 0.0, 7.348], [8.424, -0.0, 7.348], [9.062, 1.591, 6.43], [5.833, 1.591, 6.43], [6.472, 4.773, 10.104], [8.424, 4.773, 10.104], [9.062, 6.364, 9.185], [5.833, -0.0, 9.186], [1.328, 6.364, 12.848], [3.49, 0.0, 12.85], [3.978, 1.603, 11.911], [0.466, 1.575, 11.8], [1.21, 4.791, 15.617], [3.155, 4.902, 15.687], [3.906, 0.0, 14.728], [0.558, 0.0, 14.81], [1.275, 3.182, 12.831], [3.412, 3.182, 12.71], [3.978, 4.761, 11.911], [0.467, 4.789, 11.8], [1.21, 1.573, 15.617], [3.155, 1.462, 15.687], [3.928, 3.182, 14.733], [0.587, 3.182, 14.826], [6.457, 0.0, 12.859], [8.383, 0.0, 12.867], [8.971, 1.584, 11.925], [5.898, 1.594, 11.917], [6.527, 4.788, 15.595], [8.409, 4.785, 15.589], [9.015, 0.0, 14.696], [5.844, 0.0, 14.706], [6.52, 3.182, 12.835], [8.43, 3.182, 12.852], [8.971, 4.78, 11.925], [5.898, 4.77, 11.917], [6.527, 1.576, 15.595], [8.409, 1.579, 15.589], [9.007, 3.182, 14.705], [6.061, 3.182, 14.687], [1.328, 3.182, 18.342], [3.49, 3.182, 18.344], [3.978, 4.785, 17.405], [0.466, 4.757, 17.294], [1.21, 1.609, 21.111], [3.155, 1.72, 21.18], [3.906, 3.182, 20.222], [0.558, 3.182, 20.304], [1.275, 6.364, 18.325], [3.412, 0.0, 18.204], [3.978, 1.579, 17.405], [0.467, 1.607, 17.294], [1.21, 4.755, 21.111], [3.155, 4.644, 21.18], [3.928, 0.0, 20.227], [0.587, 0.0, 20.32], [6.457, 3.182, 18.353], [8.383, 3.182, 18.36], [8.971, 4.766, 17.419], [5.898, 4.776, 17.41], [6.527, 1.606, 21.089], [8.409, 1.603, 21.083], [9.015, 3.182, 20.19], [5.844, 3.182, 20.2], [6.52, 0.0, 18.329], [8.43, 0.0, 18.346], [8.971, 1.598, 17.419], [5.898, 1.588, 17.41], [6.527, 4.758, 21.089], [8.409, 4.761, 21.083], [9.007, 0.0, 20.198], [6.061, 0.0, 20.181]]}, "superlattice_after_relaxing": {"cell_A": [[10.362, 0.0, 0.0], [0.0, 6.364, 0.0], [0.0, 0.0, 22.01]], "symbols": ["Ga", "N", "Ga", "N", "Ga", "N", "Ga", "N", "Ga", "N", "Ga", "N", "Ga", "N", "Ga", "N", "Ga", "N", "Ga", "N", "Ga", "N", "Ga", "N", "Ga", "N", "Ga", "N", "Ga", "N", "Ga", "N", "Ga", "N", "Ga", "N", "Ga", "N", "Ga", "N", "Ga", "N", "Ga", "N", "Ga", "N", "Ga", "N", "Ga", "N", "Ga", "N", "Ga", "N", "Ga", "N", "Ga", "N", "Ga", "N", "Ga", "N", "Ga", "N", "In", "N", "Al", "N", "Al", "N", "Al", "N", "In", "N", "Al", "N", "Al", "N", "In", "N", "Al", "N", "Al", "N", "Al", "N", "Al", "N", "Al", "N", "Al", "N", "Al", "N", "Al", "N", "In", "N", "Al", "N", "Al", "N", "Al", "N", "In", "N", "Al", "N", "Al", "N", "In", "N", "Al", "N", "Al", "N", "Al", "N", "Al", "N", "Al", "N", "Al", "N", "Al", "N", "Al", "N"], "positions_A": [[1.284, 0.0, 1.839], [3.248, 0.0, 1.811], [3.868, 1.621, 0.915], [0.649, 1.595, 0.941], [1.286, 4.774, 4.581], [3.242, 4.778, 4.595], [3.88, 6.364, 3.661], [0.649, 0.0, 3.669], [1.29, 3.182, 7.314], [3.246, 3.182, 7.362], [3.883, 4.773, 6.433], [0.647, 4.772, 6.405], [1.286, 1.584, 10.043], [3.265, 1.572, 10.158], [3.87, 3.182, 9.214], [0.661, 3.182, 9.134], [1.283, 3.182, 1.855], [3.242, 3.182, 1.873], [3.868, 4.743, 0.915], [0.649, 4.769, 0.941], [1.286, 1.591, 4.581], [3.242, 1.586, 4.595], [3.884, 3.182, 3.692], [0.643, 3.182, 3.678], [1.288, 0.0, 7.308], [3.243, 0.0, 7.348], [3.883, 1.591, 6.433], [0.647, 1.592, 6.405], [1.286, 4.779, 10.043], [3.265, 4.792, 10.158], [3.877, 6.364, 9.186], [0.655, -0.0, 9.122], [6.458, 0.0, 1.785], [8.414, 0.0, 1.811], [9.056, 1.594, 0.891], [5.837, 1.592, 0.824], [6.47, 4.775, 4.575], [8.419, 4.775, 4.585], [9.056, 6.364, 3.656], [5.832, 0.0, 3.637], [6.47, 3.182, 7.356], [8.422, 3.182, 7.362], [9.056, 4.773, 6.43], [5.835, 4.773, 6.422], [6.476, 1.59, 10.123], [8.414, 1.589, 10.142], [9.063, 3.182, 9.21], [5.826, 3.182, 9.203], [6.46, 3.182, 1.793], [8.413, 3.182, 1.819], [9.056, 4.77, 0.891], [5.837, 4.772, 0.824], [6.47, 1.589, 4.575], [8.419, 1.589, 4.585], [9.053, 3.182, 3.662], [5.835, 3.182, 3.644], [6.472, 0.0, 7.353], [8.422, 0.0, 7.358], [9.056, 1.591, 6.43], [5.835, 1.591, 6.422], [6.476, 4.774, 10.123], [8.414, 4.775, 10.143], [9.061, 6.364, 9.205], [5.831, -0.0, 9.197], [1.333, 6.364, 12.85], [3.485, -0.0, 12.875], [3.993, 1.574, 11.913], [0.471, 1.568, 11.771], [1.221, 4.79, 15.635], [3.162, 4.894, 15.681], [3.91, -0.0, 14.739], [0.565, -0.0, 14.822], [1.269, 3.182, 12.818], [3.4, 3.182, 12.656], [3.993, 4.79, 11.913], [0.471, 4.796, 11.771], [1.221, 1.573, 15.635], [3.162, 1.469, 15.681], [3.923, 3.182, 14.697], [0.598, 3.182, 14.831], [6.471, -0.0, 12.907], [8.397, -0.0, 12.893], [8.978, 1.579, 11.949], [5.893, 1.593, 12.01], [6.529, 4.787, 15.611], [8.416, 4.783, 15.6], [9.025, -0.0, 14.716], [5.85, -0.0, 14.737], [6.534, 3.182, 12.875], [8.446, 3.182, 12.872], [8.978, 4.785, 11.949], [5.893, 4.771, 12.01], [6.529, 1.577, 15.611], [8.416, 1.581, 15.6], [9.018, 3.182, 14.72], [6.06, 3.182, 14.714], [1.326, 3.182, 18.394], [3.486, 3.182, 18.328], [3.975, 4.785, 17.401], [0.481, 4.758, 17.322], [1.221, 1.615, 21.175], [3.128, 1.739, 21.116], [3.915, 3.182, 20.19], [0.536, 3.182, 20.37], [1.275, 6.364, 18.381], [3.409, -0.0, 18.204], [3.975, 1.579, 17.401], [0.481, 1.606, 17.322], [1.221, 4.749, 21.175], [3.128, 4.625, 21.116], [3.933, 0.0, 20.234], [0.571, -0.0, 20.398], [6.46, 3.182, 18.341], [8.388, 3.182, 18.352], [8.981, 4.766, 17.422], [5.897, 4.776, 17.416], [6.517, 1.608, 21.06], [8.408, 1.603, 21.044], [9.01, 3.182, 20.174], [5.847, 3.182, 20.176], [6.521, -0.0, 18.321], [8.435, -0.0, 18.342], [8.981, 1.597, 17.422], [5.897, 1.588, 17.416], [6.517, 4.756, 21.06], [8.408, 4.76, 21.044], [9.004, -0.0, 20.189], [6.062, 0.0, 20.163]]}, "run_times": ["r²SCAN+rVV10 relaxation of the 32-atom cell in our DFT code (32 atoms): 14 s on 16 vCPUs (Intel Xeon).", "HSE06 levels of the 32-atom cell in our DFT code (32 atoms): 29 s on 16 vCPUs (Intel Xeon).", "r²SCAN+rVV10 relaxation of a random cell of 256 atoms in our DFT code, 12 runs (256 atoms): 93 to 431 s each on 32 vCPUs (AMD EPYC, Intel Xeon).", "HSE06 levels of a random cell of 256 atoms in our DFT code, 6 runs (256 atoms): 80 to 295 s each on 32 vCPUs (AMD EPYC, Intel Xeon).", "HSE06 levels of a random cell of 256 atoms in our DFT code, 6 runs (256 atoms): 13 to 19 s each on one H100."]}